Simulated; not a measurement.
{"formula": "LiEu2(CN2)I3", "space_group": "Fd-3m", "property": "electric field gradients and quadrupole couplings", "method": {"name": "r²SCAN", "program": "dft", "known_error": "In our tests on 74 crystals, none a known magnet or with a U, 83 quadrupole couplings lay typically 10% from the measured ones, but small ones can be far off, and in four salts with nearly degenerate d orbitals Fe's Mössbauer splittings were mostly 1.6 to 3 times too large."}, "notes": ["The gradients are for atoms at rest. Vzz is the tensor's principal value of largest size. A coupling is the size of eQVzz/h, for the isotope's tabulated quadrupole moment Q (Stone, IAEA, INDC(NDS)-0833, 2021).", "Spin–orbit coupling is left out, which can move the gradients at and beside Eu and I. In our tests it moved some heavy elements' by next to nothing, and Bi's in Bi₂Se₃ by over half.", "We haven't compared a gradient at Eu with measurement, so the known error doesn't cover it.", "The gradients are those of the magnetic state, whose order, uneven filling of the orbitals or slight distortion can give a site a gradient or an asymmetry that the structure's symmetry forbids. Where it makes a site's atoms differ, the largest is given. An NQR line leaves out the hyperfine field of that order, which would split it.", "The remaining notes are on the crystal's structure and ground state.", "r²SCAN can make the volume of a compound of divalent Eu 5% too small.", "r²SCAN puts europium's filled 4f states too high, so the real gap may be much wider than r²SCAN's.", "With spin–orbit coupling a gap in r²SCAN is usually too narrow, so it needn't be nearer the real one than the gap without.", "r²SCAN can choose the wrong magnetic order, or give one to a crystal that really has none."], "caution": "The crystal's structure or ground state is in some doubt; see the notes after the results.", "values": {"sites": {"Li": {"Vzz_1e21_V_per_m2": 0.006, "asymmetry": 0.0, "isotope": "7Li", "quadrupole_coupling_size_MHz": 0.0056, "highest_NQR_line_MHz": 0.0028}, "Eu": {"Vzz_1e21_V_per_m2": -6.38, "asymmetry": 0.0, "isotope": "151Eu", "quadrupole_coupling_size_MHz": 139, "highest_NQR_line_MHz": 41.8}, "C": {"Vzz_1e21_V_per_m2": -4.07, "asymmetry": 0.0}, "N": {"Vzz_1e21_V_per_m2": 1.5, "asymmetry": 0.0, "isotope": "14N", "quadrupole_coupling_size_MHz": 0.74, "highest_NQR_line_MHz": 0.555}, "I": {"Vzz_1e21_V_per_m2": 3.83, "asymmetry": 0.04, "Vzz_axis": "along ⟨110⟩", "isotope": "127I", "quadrupole_coupling_size_MHz": 63.7, "highest_NQR_line_MHz": 19.1}}}, "structure": {"origin_choice": 2, "cell": {"a": 15.193}, "sites": [["Li", "16c", 0, 0, 0], ["Eu", "32e", 0.283, 0.283, 0.283], ["C", "16d", 0.5, 0.5, 0.5], ["N", "32e", 0.4532, 0.4532, 0.4532], ["I", "48f", 0.3246, 0.125, 0.125]], "relaxed_in": "r²SCAN", "starting_structure": "a measured one from the Crystallography Open Database"}, "ground_state": {"method": "r²SCAN", "program": "dft", "energy_above_hull_meV_per_atom": 0, "magnetic_order": "ferromagnetic"}, "notes_on_the_results": {"notes": ["Among the atoms of I, Vzz lies along 6 different directions.", "By Löwdin's projections, I's p orbital along the axis of Vzz holds 1.78 electrons, and the two across it 1.84 each on average. These counts move charge from anions to cations, so they compare only between sites with like neighbours, and to about 0.03 electron. In our tests an imbalance of under 0.2 electron followed the gradient poorly.", "The remaining notes are on the crystal's structure and ground state.", "The competing phase LiI in space group P6_3mc has its ions in tetrahedra, and isn't the usual form, which is rock salt.", "The ground state's band edges weren't searched for again with spin–orbit coupling, so its gap with that may be too wide."]}, "run_times": {"this_property": ["r²SCAN single point with electric field gradients (36 atoms, 4×4×4 k-mesh, spin-polarised): 59 s on 16 vCPUs (AMD EPYC).", "r²SCAN single point (36 atoms, 4×4×4 k-mesh, spin-polarised): 90 s on 16 vCPUs (AMD EPYC).", "Together these used 40 vCPU-minutes."]}}